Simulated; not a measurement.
{"formula": "RbCdFe2Cl8", "space_group": "C2/m", "property": "electric field gradients and quadrupole couplings", "method": {"name": "r²SCAN+U+rVV10 (U = 2.5 eV on Fe)", "program": "dft", "known_error": "In our tests on 74 crystals, none a known magnet or with a U, 83 quadrupole couplings lay typically 10% from the measured ones, but small ones can be far off, and in four salts with nearly degenerate d orbitals Fe's Mössbauer splittings were mostly 1.6 to 3 times too large."}, "notes": ["The gradients are for atoms at rest. Vzz is the tensor's principal value of largest size. A coupling is the size of eQVzz/h, for the isotope's tabulated quadrupole moment Q (Stone, IAEA, INDC(NDS)-0833, 2021). A site's number counts its element's sites in the structure's order.", "The gradients are those of the magnetic state, whose order, uneven filling of the orbitals or slight distortion can give a site a gradient or an asymmetry that the structure's symmetry forbids. Where it makes a site's atoms differ, the largest is given. An NQR line leaves out the hyperfine field of that order, which would split it.", "The remaining notes are on the crystal's structure and ground state.", "r²SCAN+U+rVV10 can choose the wrong magnetic order, or give one to a crystal that really has none."], "caution": "Some of these results are doubtful; see the notes after them.", "structure": {"cell": {"a": 10.063, "b": 7.207, "c": 9.322, "beta": 99.38}, "sites": [["Rb", "2a", 0, 0, 0], ["Cd", "2c", 0, 0, 0.5], ["Fe", "4i", 0.394, 0, 0.7153], ["Cl", "4i", 0.2565, 0, 0.4974], ["Cl", "4i", 0.3197, 0, 0.9263], ["Cl", "8j", 0.0328, 0.2488, 0.7114]], "relaxed_in": "r²SCAN+U+rVV10 (U = 2.5 eV on Fe)", "starting_structure": "a calculated one from the Alexandria database"}, "values": {"sites": {"Rb": {"Vzz_1e21_V_per_m2": -4.18, "asymmetry": 0.46, "isotope": "87Rb", "quadrupole_coupling_size_MHz": 13.5, "highest_NQR_line_MHz": 6.98}, "Cd": {"Vzz_1e21_V_per_m2": -2.73, "asymmetry": 0.26}, "Fe": {"Vzz_1e21_V_per_m2": -8.26, "asymmetry": 0.01}, "Cl1": {"Vzz_1e21_V_per_m2": -9.66, "asymmetry": 1.0, "isotope": "35Cl", "quadrupole_coupling_size_MHz": 19.1, "highest_NQR_line_MHz": 11.0}, "Cl2": {"Vzz_1e21_V_per_m2": 9.07, "asymmetry": 0.07, "Vzz_axis": "towards a neighbouring Fe", "isotope": "35Cl", "quadrupole_coupling_size_MHz": 17.9, "highest_NQR_line_MHz": 8.96}, "Cl3": {"Vzz_1e21_V_per_m2": 9.03, "asymmetry": 0.56, "Vzz_axis": "at 22° to its shortest bond (to Fe)", "isotope": "35Cl", "quadrupole_coupling_size_MHz": 17.8, "highest_NQR_line_MHz": 9.38}}}, "ground_state": {"method": "r²SCAN+U+rVV10", "program": "dft", "energy_above_hull_meV_per_atom": 83, "magnetic_order": "ferromagnetic", "kind_of_order_is_decided_in_this_method": false}, "notes_on_the_results": {"notes": ["By Löwdin's projections, Cl1's p orbital along the axis of Vzz holds 1.95 electrons, and the two across it 1.83 each on average; Cl2's p orbital along the axis of Vzz holds 1.78 electrons, and the two across it 1.92 each on average; Cl3's p orbital along the axis of Vzz holds 1.80 electrons, and the two across it 1.92 each on average. These counts move charge from anions to cations, so they compare only between sites with like neighbours, and to about 0.03 electron. In our tests an imbalance of under 0.2 electron followed the gradient poorly.", "At Rb, Cd and Fe, a coarser mesh of k-points may change the gradient by up to a quarter, or by 0.04 × 10²¹ V/m² where it is small.", "Where the asymmetry is near 1, Vzz's sign and axis say little.", "The remaining notes are on the crystal's structure and ground state.", "The magnetic order is undecided, since the lowest states are too close to rank with confidence.", "The electrons with a U may settle in several states, and this is the lowest that a search found in this cell.", "The ground state's Fermi level lies about 0.1 eV above a gap of about 1.3 eV, with 1 electron between them for every 12 atoms, and about 0.1 eV below a gap of about 1.5 eV, with 1 hole between them for every 12 atoms.", "The crystal comes out as a metal with its U, which suits insulators: a U favours moments, and an order of charges or orbitals that would open a gap can be missed."]}, "run_times": {"this_property": ["r²SCAN+U+rVV10 single point with electric field gradients, 2 runs (12 atoms, spin-polarised): 1.7 min (288 k-points) and 3.0 min (588 k-points) on 16 vCPUs (Intel Xeon).", "r²SCAN+U+rVV10 single point (12 atoms, 324 k-points, spin-polarised): 1.8 min on 16 vCPUs (Intel Xeon).", "Together these used 1.7 vCPU-hours."]}}